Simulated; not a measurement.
{"property": "binding energies and charge levels of a defect pair", "host": "wurtzite GaN", "formula": "GaN", "space_group": "P6_3mc", "defect": "Si on a site of Ga next to an interstitial H", "symbol": "Si_Ga–H_i", "method": "The defects' values and the gaps are calculated by DFT, and not measured. The main ones are the hybrid HSE06's, with r²SCAN's beside them where those were obtained. The program is the DFT code, a plane-wave PAW code, at 420 eV, with one mean-value k-point in each supercell. In every functional the cell is held at r²SCAN's lattice, and the host's sites and the distances between them are r²SCAN's. At each charge r²SCAN relaxed many starts in the small cell (sites, bonds made or broken, spins and random moves), and the best of those in the main cell. HSE06 then relaxed the best few at the charges that might be stable, with further starts where a carrier might settle on one atom. Charged cells have Kumagai and Oba's correction (Phys. Rev. B 89, 195205), by our own code, with the static permittivity. Band edges are the perfect crystal's in the same functional, a hybrid's from a coarse mesh plus r²SCAN's change to a fine one, and they aren't shifted to the measured gap. As a check of the size, r²SCAN's lowest structures were relaxed again in the large cell. There is no spin–orbit coupling, dispersion term or vibrational energy. Each run's spin is collinear and fixed. Open shells with no net spin were tried only on dangling bonds in a covalent crystal, or where some moments had turned over by themselves. Holes on separate anions were mostly tried only with parallel spins, so their net spin is undecided.", "known_error": "Against 60 measured levels of pairs, most of them in Si and none a deep one in an oxide, this method's HSE06 missed by 0.09 eV on average and by at most 0.42, so close levels or spins may be in the wrong order, and 14 of the 60 came out metastable or at or beyond a band's edge. Against 18 measured binding energies HSE06 missed by 0.21 eV on average and by at most 0.74, nearly always binding too strongly. Other functionals' values weren't checked against measurements. Levels in wide-gap oxides and nitrides are probably less sure, since they move with the share of exact exchange. The large cell moved about 95% of r²SCAN's levels and bindings by 0.09 eV or less, though it tends to move a layered host's further. Searching 61 defects again, with three times the random moves, found a lower state in HSE06 for 5 of them, by 0.2 to 0.5 eV, and at 7 of 183 stable charges.", "definitions": "The two parts are nearest neighbours of their kinds of site, and an interstitial lies beside its partner or on an atom beside it. A binding energy is the separate parts' energy less the pair's, so it's positive where they attract. At a fixed charge the parts share it in the cheapest way that their counted states allow, which may leave a hole (h⁺) or an electron (e⁻) to the crystal. At a given Fermi level each has its own stable charge, and electrons come and go at that level. A neutral defect is the lowest of its neutral state and its charged ones with their carriers given to the crystal, at the band's edge or self-trapped. Each charge has the lowest sites, shape and spin that were found for it, so a level may join states on unlike sites. Levels are thermodynamic. Stable charges, structures and unlabelled values are HSE06's. A level at or just beyond an edge is of a localised state, and may lie inside the real gap, above all where HSE06's is too narrow. Another functional's values are for the same charges, from its own valence band, and may lie outside its own gap. They're left out where no such state was obtained in it, or its lowest isn't counted. A state isn't counted if a carrier has over 30% of its weight spread on the far half of the atoms, so shallow, hydrogen-like levels are missing, and such a donor or acceptor shows as charged across the gap. Nor is one in which the host breaks down at an extreme charge, by joining its anions with more holes than the parts bring or by further atoms leaving their sites, though most that have a milder charge's shape do count, as do most pairs with v_O at +2. Such states weren't searched in full. A state's energy is its cell's less the perfect cell's, with its electrons exchanged at the valence band's top and no reservoir for its atoms. Its nearest atoms are in Å from its middle. An atom's moment is the spin in its share of the cell, which can be a neighbour's dangling bond's. A small v is a vacancy.", "notes_with_values_in_HSE06_unless_they_name_another_method": [], "band_gap_eV": {"HSE06": 3.2, "r2SCAN": 2.35}, "binding_energies": {"at_fixed_charge": [{"reaction": "Si_Ga(+1) + H_i(+1) → Si_Ga–H_i(+2)", "binding_eV": {"HSE06": -0.36, "r2SCAN": -0.36, "r2SCAN_in_the_large_cell": -0.36}}, {"reaction": "Si_Ga(+1) + H_i(-1) → Si_Ga–H_i(0)", "binding_eV": {"HSE06": 0.67, "r2SCAN": 0.64, "r2SCAN_in_the_large_cell": 0.65}}], "by_fermi_level_in_HSE06": [{"fermi_level": "the valence band's top", "reaction": "Si_Ga(+1) + H_i(+1) → Si_Ga–H_i(+2)", "binding_eV": {"HSE06": -0.36}}, {"fermi_level": "mid-gap", "reaction": "Si_Ga(+1) + H_i(+1) → Si_Ga–H_i(+2)", "binding_eV": {"HSE06": -0.36}}, {"fermi_level": "the conduction band's bottom", "reaction": "Si_Ga(+1) + H_i(-1) → Si_Ga–H_i(0)", "binding_eV": {"HSE06": 0.67}}], "between_neutral_defects_in_HSE06": {"binding_eV": {"HSE06": 1.4}, "with_their_carriers_in_the_crystal": ["Si_Ga(+1)", "H_i(+1)"]}}, "stable_charges_in_HSE06": [2, 0], "charge_transition_levels": [{"transition": "(+2/0)", "above_valence_band_eV": {"HSE06": 2.32, "r2SCAN": 1.71, "r2SCAN_in_the_large_cell": 1.72}, "below_conduction_band_in_HSE06_eV": 0.88}], "levels_of_metastable_charges_between": [{"transition": "(+1/0)", "above_valence_band_eV": {"HSE06": 1.3, "r2SCAN": 0.84}, "below_conduction_band_in_HSE06_eV": 1.9}], "parts_alone": {"Si_Ga": {"stable_charges_in_HSE06": [1], "charge_transition_levels": []}, "H_i": {"stable_charges_in_HSE06": [1, -1], "charge_transition_levels": [{"transition": "(+1/-1)", "above_valence_band_eV": {"HSE06": 2.83, "r2SCAN": 2.22, "r2SCAN_in_the_large_cell": 2.22}, "below_conduction_band_in_HSE06_eV": 0.37}], "levels_of_metastable_charges_between": [{"transition": "(0/-1)", "above_valence_band_eV": {"HSE06": 2.01, "r2SCAN": 1.48}, "below_conduction_band_in_HSE06_eV": 1.18}]}}, "states": [{"method": "HSE06", "charge": 2, "stable_for_fermi_levels_eV": [0.0, 2.32], "net_spin_μB": 0, "structure": "One H lies between the sites, with 1 N at 1.01 Å. One Si lies on a 4-fold site of Ga, with 4 N at 1.76 to 1.79 Å and 1 H at 2.23 Å. Those two atoms are 2.23 Å apart. Of the host's other atoms, these have drawn apart: Ga–N from 1.95 to 3.00 Å.", "energy_eV": {"HSE06": 3127.599}, "of_which_Kumagai_Oba_correction_eV": 0.599, "nearest_atoms": ["H 0.01 0.84 -0.73", "Si -0.01 -0.84 0.73", "N 0.00 0.90 0.28", "N -0.01 -0.79 2.49", "N 1.44 -1.61 0.07", "N -1.45 -1.61 0.06", "Ga -0.01 1.11 -2.71", "Ga 1.64 2.00 0.70", "Ga -1.65 2.00 0.70", "N -0.01 -0.78 -2.65"], "next_state_found": {"method": "HSE06", "higher_by_eV": {"HSE06": 0.17}, "net_spin_μB": 0, "structure": "One Si lies on a 4-fold site of Ga, with 4 N at 1.77 to 1.80 Å. One H lies between the sites, with 1 N at 1.03 Å. Those two atoms are 2.86 Å apart."}}, {"method": "HSE06", "charge": 1, "stable_for_fermi_levels_eV": null, "net_spin_μB": 1, "structure": "One H lies between the sites, with 1 Si at 2.01 Å, 2 Ga at 2.04 Å and 5 N at 2.05 to 2.34 Å. One Si lies on a 4-fold site of Ga, with 4 N at 1.79 to 1.80 Å and 1 H at 2.01 Å. Those two atoms are 2.01 Å apart. Its largest moments, in μB, are 0.55 on H.", "energy_eV": {"HSE06": 3130.929}, "of_which_Kumagai_Oba_correction_eV": 0.148}, {"method": "HSE06", "charge": 0, "stable_for_fermi_levels_eV": [2.32, 3.2], "net_spin_μB": 0, "structure": "One H lies between the sites, with 1 Si at 1.59 Å, 2 Ga at 1.94 Å and 3 N at 2.15 to 2.23 Å. One Si lies on a 4-fold site of Ga, with 1 H at 1.59 Å and 4 N at 1.82 to 1.93 Å. Those two atoms are 1.59 Å apart.", "energy_eV": {"HSE06": 3132.231}, "of_which_Kumagai_Oba_correction_eV": 0, "nearest_atoms": ["H 0.00 -0.74 0.29", "Si 0.00 0.74 -0.29", "N -1.55 0.15 -1.04", "N 1.55 0.15 -1.04", "N 0.00 1.04 1.51", "N 0.00 2.57 -0.93", "Ga -1.52 -1.74 -0.35", "Ga 1.53 -1.74 -0.36", "N 1.62 -1.80 1.61", "N -1.62 -1.80 1.61", "N 0.00 -2.75 -1.05", "Ga 1.59 0.05 2.21", "Ga -1.59 0.05 2.21"], "next_state_found": {"method": "HSE06", "higher_by_eV": {"HSE06": 0.32}, "net_spin_μB": 0, "structure": "One H lies between the sites, with 3 Ga at 1.81 to 1.85 Å. One Si lies on a 4-fold site of Ga, with 4 N at 1.78 to 1.79 Å. Those two atoms are 2.69 Å apart."}}], "search": {"charges_tried": [-2, -1, 0, 1, 2, 3, 4], "r2SCAN_relaxations_in_the_small_cell": 375, "r2SCAN_relaxations_in_the_main_cell": 23, "HSE06_relaxations": 7}, "host_crystal": {"lattice": "relaxed in r²SCAN", "primitive_cell_Å": ["3.1830 0.0000 0.0000", "-1.5915 2.7566 0.0000", "0.0000 0.0000 5.1833"], "atoms_Å": ["Ga 0.0000 1.8377 0.0001", "Ga 1.5915 0.9189 2.5917", "N 0.0000 1.8377 1.9530", "N 1.5915 0.9189 4.5447"], "static_permittivity_in_r2SCAN_xx_yy_zz": [9.6, 9.6, 10.6], "supercells": {"small": {"atoms": 72, "nearest_image_Å": 9.9}, "main": {"atoms": 156, "nearest_image_Å": 12.6, "matrix": [[3, -1, 1], [-2, -3, 2], [1, -2, -2]], "k_point": [0.23, 0.27, 0.25]}, "large": {"atoms": 312, "nearest_image_Å": 16.4}}}, "run_times": ["search of many r²SCAN relaxations, four at a time, in the small cell, 11 runs (72 to 73 atoms): 543 to 1,285 s each on 16 vCPUs (AMD EPYC).", "r²SCAN relaxation, in the main cell, 24 runs: 49 to 248 s each on 8 vCPUs (AMD EPYC, Intel Xeon).", "HSE06 band edges, in the primitive cell (4 atoms): 11 s on 32 vCPUs (AMD EPYC).", "r²SCAN band edges, in the primitive cell, 2 runs (4 atoms): 6 to 9 s each on 32 vCPUs (AMD EPYC).", "HSE06 relaxation, in the main cell, 8 runs: 6 to 13 s each on one H100.", "r²SCAN relaxation, in the large cell: 58 s on 32 vCPUs (AMD EPYC).", "r²SCAN relaxation, in the large cell, 2 runs: 5 to 6 s each on one H100."]}